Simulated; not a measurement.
{"formula": "KGaCl3", "space_group": "P2_1/c", "property": "spin–orbit splittings at the band edges", "method": {"name": "r²SCAN with spin–orbit coupling", "program": "dft", "known_error": "In our tests on 11 semiconductors with no atom heavier than tellurium, r²SCAN's split-off energies were typically 5% under the measured ones (in Carrier and Wei, arXiv:cond-mat/0403409), while its gaps are usually too narrow, and its spin splittings have had only one test against measurement (Sakano et al., arXiv:1205.3005)."}, "notes": ["The bands, and so the gap, were made self-consistent with spin–orbit coupling, with no atom moved.", "The crystal has an inversion, which with time reversal keeps every level twofold, so no band's spins are split.", "Coordinates of k are in the reciprocal axes of the conventional cell.", "The remaining notes are on the crystal's structure and ground state.", "The gap of a halide in r²SCAN+rVV10 is typically 25 to 35% too narrow, by our tests."], "caution": "The crystal's structure or ground state is in some doubt; see the notes after the results.", "structure": {"cell": {"a": 7.034, "b": 8.246, "c": 11.692, "beta": 122.56}, "sites": [["K", "4e", 0.2982, 0.1375, 0.251], ["Ga", "4e", 0.3603, 0.5987, 0.4342], ["Cl", "4e", 0.102, -0.0139, 0.7266], ["Cl", "4e", 0.1829, 0.6887, 0.5327], ["Cl", "4e", 0.5328, 0.6796, 0.9176]], "relaxed_in": "r²SCAN+rVV10", "starting_structure": "a calculated one from the Open Quantum Materials Database"}, "values": {"r²SCAN_gap_without_the_coupling_eV": 4.55, "r²SCAN_gap_with_the_coupling_eV": 4.55, "valence_top_at": "Γ", "conduction_bottom_at": "zone-boundary point k = (0.5, 0, 0)", "valence_spin_splitting_meV": 0, "valence_spin_splitting_coefficient_α_eV_Å": 0, "conduction_spin_splitting_meV": 0, "conduction_spin_splitting_coefficient_α_eV_Å": 0}, "ground_state": {"method": "r²SCAN+rVV10", "program": "dft", "energy_above_hull_meV_per_atom": 16, "magnetic_order": "none"}, "notes_on_the_results": {"notes": ["Without the coupling, neither edge is a threefold level that lies clear of the other bands, so no split-off energy is given.", "The remaining notes are on the crystal's structure and ground state.", "The crystal's relaxation moved far from the starting structure.", "The crystal lies 16 meV per atom above another structure of this formula, one built by analogy with a form of KInBr₃, in space group P-3."]}, "run_times": {"this_property": ["r²SCAN single point (20 atoms, 24 k-points): 30 s on 4 vCPUs (Intel Xeon).", "r²SCAN single point (20 atoms, 72 k-points): 16 s on 16 vCPUs (Intel Xeon).", "r²SCAN single point with band energies, 2 runs (20 atoms, 24 k-points): 8 s (bands at 37 k-points) and 12 s (bands at 17 k-points) on 16 vCPUs.", "r²SCAN+SOC single point with band energies (20 atoms, 24 k-points, with a search for the band edges over many further k-points): 30 s on 16 vCPUs (Intel Xeon).", "Together these used 20 vCPU-minutes."]}}